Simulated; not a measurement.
{"formula": "Mn3Pd12Sb", "space_group": "P4/mmm", "property": "electric field gradients and quadrupole couplings", "method": {"name": "r²SCAN", "program": "our DFT code", "known_error": "In our tests on 74 crystals, none a known magnet or with a U, 83 quadrupole couplings lay typically 10% from the measured ones, but small ones can be far off, and in four salts with nearly degenerate d orbitals Fe's Mössbauer splittings were mostly 1.6 to 3 times too large."}, "notes": ["The gradients are for atoms at rest. Vzz is the tensor's principal value of largest size. A coupling is the size of eQVzz/h, for the isotope's tabulated quadrupole moment Q (Stone, IAEA, INDC(NDS)-0833, 2021). A site's number counts its element's sites in the structure's order.", "Spin–orbit coupling is left out, which can move the gradients at and beside Sb. In our tests it moved some heavy elements' by next to nothing, and Bi's in Bi₂Se₃ by over half.", "The gradients are those of the magnetic state, whose order, uneven filling of the orbitals or slight distortion can give a site a gradient or an asymmetry that the structure's symmetry forbids. Where it makes a site's atoms differ, the largest is given. An NQR line leaves out the hyperfine field of that order, which would split it.", "The remaining notes are on the crystal's structure and ground state.", "r²SCAN can give a metal moments that are too large, or that the real one lacks, and can choose the wrong order."], "caution": "Some of these results are doubtful; see the notes after them.", "structure": {"cell": {"a": 3.945, "c": 15.621}, "sites": [["Mn", "1a", 0, 0, 0], ["Mn", "2g", 0, 0, 0.2449], ["Pd", "1c", 0.5, 0.5, 0], ["Pd", "1d", 0.5, 0.5, 0.5], ["Pd", "2h", 0.5, 0.5, 0.2466], ["Pd", "4i", 0, 0.5, 0.1227], ["Pd", "4i", 0, 0.5, 0.3703], ["Sb", "1b", 0, 0, 0.5]], "relaxed_in": "r²SCAN", "starting_structure": "a calculated one from the Alexandria database"}, "values": {"sites": {"Mn1": {"Vzz_1e21_V_per_m2": 0.0}, "Mn2": {"Vzz_1e21_V_per_m2": 0.17, "asymmetry": 0.0, "isotope": "55Mn", "quadrupole_coupling_size_MHz": 1.39, "highest_NQR_line_MHz": 0.416}, "Pd1": {"Vzz_1e21_V_per_m2": -0.89, "asymmetry": 0.0, "isotope": "105Pd", "quadrupole_coupling_size_MHz": 14.2, "highest_NQR_line_MHz": 4.25}, "Pd2": {"Vzz_1e21_V_per_m2": -7.94, "asymmetry": 0.0, "isotope": "105Pd", "quadrupole_coupling_size_MHz": 127, "highest_NQR_line_MHz": 38.0}, "Pd3": {"Vzz_1e21_V_per_m2": -2.34, "asymmetry": 0.0, "isotope": "105Pd", "quadrupole_coupling_size_MHz": 37.3, "highest_NQR_line_MHz": 11.2}, "Pd4": {"Vzz_1e21_V_per_m2": -2.13, "asymmetry": 0.07, "isotope": "105Pd", "quadrupole_coupling_size_MHz": 34.0, "highest_NQR_line_MHz": 10.2}, "Pd5": {"Vzz_1e21_V_per_m2": -5.9, "asymmetry": 0.06, "isotope": "105Pd", "quadrupole_coupling_size_MHz": 94.2, "highest_NQR_line_MHz": 28.2}, "Sb": {"Vzz_1e21_V_per_m2": 1.17, "asymmetry": 0.0, "Vzz_axis": "along c", "isotope": "121Sb", "quadrupole_coupling_size_MHz": 15.4, "highest_NQR_line_MHz": 4.62}}}, "ground_state": {"method": "r²SCAN", "program": "our DFT code", "energy_above_hull_meV_per_atom": 9, "magnetic_order": "ferromagnetic", "kind_of_order_is_decided_in_this_method": false}, "notes_on_the_results": {"notes": ["At Sb, a coarser mesh of k-points changes the gradient by 9%.", "By Löwdin's projections, Sb's p orbital along the axis of Vzz holds 1.04 electrons, and the two across it 1.04 each on average. These counts move charge from anions to cations, so they compare only between sites with like neighbours, and to about 0.03 electron. In our tests an imbalance of under 0.2 electron followed the gradient poorly.", "At Mn1, Vzz is under 0.005 in size, and is counted as zero.", "The gradient at Pd1, Pd2, Pd3, Pd4 and Pd5 is what is left of large parts that cancel. In our repeats of gradients over 0.3 × 10²¹ V/m² that passed our other checks, our DFT code's and VASP's sizes differed by over a quarter at 3 of 36 sites of Pd and 12 of 55 of Pt.", "At Mn2, Pd1, Pd2, Pd3, Pd4 and Pd5, a coarser mesh of k-points may change the gradient by up to a quarter, or by 0.04 × 10²¹ V/m² where it is small.", "The remaining notes are on the crystal's structure and ground state.", "The magnetic order is undecided, since the lowest states are too close to rank with confidence."]}, "run_times": {"this_property": ["Our DFT code, r²SCAN single point with electric field gradients, 2 runs (16 atoms, spin-polarised): 47 s (768 k-points) and 1.9 min (392 k-points) on 16 vCPUs.", "Our DFT code, r²SCAN single point (16 atoms, 1,152 k-points, spin-polarised): 1.7 min on 16 vCPUs (AMD EPYC).", "Together these used 69 vCPU-minutes."]}}